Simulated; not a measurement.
{"formula": "Cu3Al", "space_group": "Pm-3n", "property": "Bader charges", "method": {"name": "r²SCAN, with Bader's analysis of the density", "program": "our DFT code", "known_error": "In our tests on over 100 crystals, our DFT code's and VASP's mean charges of an element differed by 0.01 e in the median, and by about 0.3 e at most, in perchlorates, where our DFT code's match a calculation with all the electrons."}, "notes": ["A Bader charge is not an oxidation state: in a salt it's usually smaller, and in an alloy it also counts how the atoms share the space.", "Our own script averages the atoms' charges, and gives any maximum of the density on a bond between two like atoms of a non-metal or metalloid to those atoms.", "Electrons between the atoms, as in an electride, count as an atom's unless the density has a maximum there."], "structure": {"cell": {"a": 4.608}, "sites": [["Cu", "6c", 0.25, 0, 0.5], ["Al", "2a", 0, 0, 0]], "relaxed_in": "r²SCAN", "starting_structure": "a calculated one from the Alexandria database"}, "values": {"mean_charges_e": {"Cu": -0.53, "Al": 1.6}, "mean_basin_volumes_Å3": {"Cu": 13.9, "Al": 7.3}}, "ground_state": {"method": "r²SCAN", "program": "our DFT code", "energy_above_hull_meV_per_atom": 51, "magnetic_order": "none"}, "notes_on_the_results": {"notes": ["The remaining notes are on the crystal's structure and ground state.", "The crystal lies 51 meV per atom above another structure of this formula, one from the Materials Project in space group Pmmn."]}, "run_times": {"this_property": ["Our DFT code, r²SCAN single point with Bader charges (8 atoms, 11×11×11 k-mesh): 22 s on 4 vCPUs (AMD EPYC)."]}}